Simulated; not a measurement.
{"formula": "La4Te3", "space_group": "C2/m", "property": "band gap", "method": {"name": "HSE06, without phonons or spin–orbit coupling", "program": "dft", "known_error": "In our tests HSE06 left no gap in two magnets that are measured to have one of about 1 eV or more."}, "notes": ["The calculation keeps the crystal's symmetry, so it could miss a gap that needs orbitals or charges to order, or atoms to pair."], "caution": "The crystal's structure or ground state is in some doubt; see the notes after the results.", "structure": {"cell": {"a": 7.636, "b": 4.402, "c": 15.055, "beta": 100.05}, "sites": [["La", "4i", 0.1377, 0, 0.3989], ["La", "4i", 0.2872, 0, 0.8679], ["Te", "2a", 0, 0, 0], ["Te", "4i", 0.4256, 0, 0.2661]], "relaxed_in": "r²SCAN+rVV10", "starting_structure": "a calculated one from the Alexandria database"}, "values": {"band_gap_eV": 0.0, "sizes_of_the_largest_moments_within_atomic_spheres_μB": {"La": 0.18}}, "ground_state": {"method": "r²SCAN+rVV10", "program": "dft", "energy_above_hull_meV_per_atom": 74, "band_gap_eV": 0.0, "band_gap_with_spin_orbit_eV": 0.0, "magnetic_order": "antiferromagnetic", "kind_of_order_is_decided_in_this_method": false}, "notes_on_the_results": {"notes": ["The remaining notes are on the crystal's structure and ground state.", "The crystal's structure is within 0.1 Å of space group R-3m.", "The crystal's relaxation began in space group R-3m with 7 atoms in the primitive cell, and didn't keep that symmetry.", "Another structure of this formula, one from Alexandria in space group I-43d, lies 44 meV per atom below the crystal.", "The magnetic order is undecided, since a start with parallel spins from this structure ends lower. Only some starts reach its moments, and DFT often gives such a metal moments that the real one lacks, so this one's may not be real.", "Against the structure on which the magnetic orders were first compared, the lowest one's relaxation strains the crystal by up to 8.4% and shifts atoms by up to 0.99 Å.", "Relaxed from the crystal's structure, a start with parallel spins ends as low or lower, so the magnetic order is in doubt."]}, "run_times": {"this_property": ["HSE06 single point with band energies (14 atoms, 36 k-points, bands at 11 k-points, spin-polarised): 3.2 min on 32 vCPUs (Intel Xeon)."]}}